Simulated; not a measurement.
{"formula": "ZnInGaO4", "space_group": "R3m", "property": "point defect", "of": {"defect": "Sc on Ga's site"}, "method": {"name": "HSE06 supercell at one k-point, with the atoms relaxed from where r²SCAN left them after a search in PBEsol, and corrected for its size, with r²SCAN's changes of energy in a larger supercell of 175 atoms", "program": "VASP 6.6.1, with our DFT code for the band gap and the permittivities, and pydefect 0.10.1 for the correction", "known_error": "This sort of defect wasn't checked systematically, but donors' levels deeper than 0.1 eV were 0.3 eV from measured ones on average, and anion vacancies' 0.5 eV; those tests had no larger supercell and no relaxation in the hybrid. This method failed a later check on 3d metals on a host atom's site, though it would have passed without the cases in Ge. It missed 10 of 29 measured levels, and we allowed at most a fifth. With each missed one put at a band edge, it was off by 22% of the gap on average, and a guess of mid-gap by 22%. That leaves out 16 more, which it hadn't settled or hadn't been run for. Of the 14 in hosts other than Ge it missed 1, and was off by 9%, against that guess's 22%."}, "notes": ["Charges from +2 to −2 were calculated, in a supercell of 63 atoms whose images lie 9.9 Å apart. There, at one mean-value k-point, away from Γ, VASP relaxed 22 defect structures with PBEsol, and then, with r²SCAN, the best at each charge that the defect held. A relaxation stops, often at its first step in the second functional, once it is predicted to gain under 4 meV more in the first or 8 meV in the second, and that gain is counted. One that runs out of steps may have up to 50 meV left. The size correction (after Kumagai and Oba) uses a static permittivity of 9.4 to 13.0 by axis.", "Where Sc has a partly filled d or f shell, its levels are less sure, since its starting structures and spins come from semilocal functionals, and a hybrid too can misplace such a shell.", "An electron that might trap itself beside it wasn't sought. Only the nearest neighbours are listed, so longer bonds may be left out.", "The remaining notes are on the crystal's structure and ground state.", "The gap of an oxide of Zn, Cd, In or tetravalent Sn in r²SCAN is often half the real one."], "caution": "Some of these results are doubtful; see the notes after them.", "structure": {"cell": {"a": 3.311, "c": 25.764}, "sites": [["Zn", "3a", 0, 0, 0], ["In", "3a", 0, 0, 0.2157], ["Ga", "3a", 0, 0, 0.4316], ["O", "3a", 0, 0, 0.0977], ["O", "3a", 0, 0, 0.3553], ["O", "3a", 0, 0, 0.5074], ["O", "3a", 0, 0, 0.9235]], "relaxed_in": "r²SCAN", "starting_structure": "a calculated one from the Materials Project"}, "values": {"host_band_gap_eV": 3.03, "stable_charges": [0], "further_charges_may_be_stable": true, "transition_levels": []}, "ground_state": {"method": "r²SCAN", "program": "our DFT code", "energy_above_hull_meV_per_atom": 22, "magnetic_order": "none"}, "notes_on_the_results": {"notes": ["VASP then relaxed the perfect cell and three of the defect's structures in HSE06, on the same lattice. The perfect cell's atoms moved by up to 0.02 Å, which gained 0.02 eV, and the defect's structures were given the same moves beforehand. The valence-band top is the perfect cell's highest level, moved by r²SCAN's step from its k-point to the true top. The gap of 3.03 eV is HSE06's by our DFT code on r²SCAN's structure, plus the 0.02 eV by which relaxing widened it at the cell's k-point.", "The study in r²SCAN has these doubts. A hole traps itself beside it by 0.23 eV, and in the perfect crystal by perhaps 0.25 eV, so the defect hardly binds it, and the energy and levels at a charge of +1 aren't counted. The hybrid started only from its structures, so a level beside a charge of +1 isn't settled here either.", "With r²SCAN, VASP also relaxed the states that are stable or nearly so in a larger supercell, of 175 atoms whose images lie 12.8 Å apart, and corrected them likewise. That changed their energies by +0.03 eV at +1 and −0.02 eV at 0. HSE06 wasn't run in that cell, and its energies at those charges are given the same changes.", "The defect is neutral at every Fermi level, with no level found in the gap. No positive state was found to be stable in the gap (though the crossing (+1/0) lies only 0.15 eV inside the valence band). No negative state was found to be stable in the gap.", "Counting from the valence-band top, the study from r²SCAN's energies, in HSE06's gap of 3.01 eV on r²SCAN's structure, has (+1/0) at 0.22 eV. That study's energy at a charge of +1 isn't plain r²SCAN's, whose self-interaction tends to spread a carrier. The trapped hole's energy is taken from its orbital, as calculated in the same structure without that carrier. Not all of that study's levels are settled.", "At a charge of 0, it has 5 O at 1.99 to 2.06 Å, where Ga had 5 O at 1.91 to 1.97 Å.", "At a charge of +2 it can rearrange, but the best such structure that was found misses being stable by 0.59 eV where it comes nearest: it has 5 O at 1.92 to 2.09 Å, where Ga had 5 O at 1.91 to 1.97 Å, and lies 0.3 Å off the site, and one O atom has moved 1.1 Å off its site, and two O have formed a bond of 1.49 Å.", "The defect's own relaxation in HSE06 gained 0.05 eV at +2, 0.02 eV at +1 and 0.01 eV at 0.", "HSE06 often makes so wide a gap too narrow, by a few tenths of an eV or, in the widest, by over 2 eV, so levels may lie further from one edge or both than is given, and one just inside the true gap may be missed.", "The functionals r²SCAN and HSE06 agree that this defect stays neutral, with no donor or acceptor level. Further charges may be stable in HSE06. The defect has no settled list of charges in DD-RSH-CAM. No level has a value in two of them. These results aren't independent: each hybrid starts from r²SCAN's structures and spins and tries no other charge, and r²SCAN takes HSE06's band edges.", "Across a series of dopants on Ga's site in this crystal, r²SCAN and HSE06 agree on the trend of the levels that both give as values. Among 9 dopants, 36 pairs of those levels have the same charges and lie at least 5% of the gap apart in some functional, and both put 36 of these pairs in the same order. That leaves out any level that one of them doesn't settle, on which they may agree less. On whether a dopant can turn positive, negative, both or neither anywhere in the gap, they agree for 14 of the 14 whose stable charges both give. DD-RSH-CAM has too few of those levels to be compared."]}, "run_times": {"this_property": ["Our DFT code, r²SCAN single point (7 atoms, 121 k-points): 4 s on 4 vCPUs (AMD EPYC).", "Our DFT code, HSE06 single point with band energies (7 atoms, 121 k-points, bands at 3 k-points): 31 s on 16 vCPUs (AMD EPYC).", "Our DFT code, r²SCAN single point with band energies (7 atoms, 432 k-points, bands at 4 k-points): 5 s on 4 vCPUs (AMD EPYC).", "Our DFT code, r²SCAN DFPT Γ-point phonons, permittivity and Born charges with their ground state (7 atoms, 256 k-points, further k-points of its own for the field's response): 15 s on 16 vCPUs (AMD EPYC).", "pydefect, finite-size charge corrections, 28 runs: 2 to 5 s each on 4 vCPUs (Intel Xeon), summing to 59 s.", "Its runs, timed or not, include those on the perfect crystal, and the semilocal search for the defect's structures."]}}